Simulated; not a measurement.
{"formula": "AgAlSeS", "space_group": "Cc", "property": "spontaneous polarisation and its reversal", "method": {"name": "r²SCAN, with a search for a non-polar structure from which the Berry phase could be followed, at 0 K", "program": "The DFT code, with our own scripts for that search", "known_error": "The error of these figures isn't known, since our tests against measurement counted no such run."}, "notes": ["Of six far references that were found, DFT was given only the one that a learned potential, PET-OMat, chose after relaxing each itself. No value here is the potential's.", "References were sought only in the crystal's primitive cell. An antipolar order that needs a larger cell wasn't tried, and could lie far lower, even below the crystal.", "The search can miss a real ferroelectric, as in our tests it did NaNO₂, which reverses by turning its groups.", "The remaining notes are on the crystal's structure and ground state.", "r²SCAN puts Cu's and Ag's filled d levels too high, so such a compound's gap is typically 0.6 to 1.1 eV too narrow, and can close."], "caution": "Some of these results are doubtful; see the notes after them.", "values": {"spontaneous_polarisation_μC_per_cm2": null, "switching_barrier_upper_bound_meV_per_atom": null, "polar_well_depth_upper_bound_meV_per_atom": null, "ideal_switching_field_upper_bound_MV_per_cm": null}, "structure": {"cell": {"a": 8.291, "b": 8.303, "c": 6.677, "beta": 127.36}, "sites": [["Ag", "4a", 0, 0.1414, 0], ["Al", "4a", 0.016, 0.3799, 0.5011], ["Se", "4a", 0.1545, 0.1399, 0.747], ["S", "4a", 0.1173, 0.4013, 0.2543]], "relaxed_in": "r²SCAN", "starting_structure": "a calculated one, made by putting other elements into a structure from the Materials Project or the Crystallography Open Database and relaxing it with the learned potential PET-OMat"}, "ground_state": {"method": "r²SCAN", "program": "dft", "energy_above_hull_meV_per_atom": 4, "magnetic_order": "none"}, "notes_on_the_results": {"notes": ["This run failed a check, so its figures are only in these notes, as calculated, and aren't given as values. The non-polar structure that was found is so distant that, without a firm path to it, it says little of the polar well.", "No polarisation or barrier is given. The reference is a non-polar structure halfway to the reversed crystal, but it has no gap, or one under 0.15 eV, in r²SCAN (whose gaps are usually too narrow). Each atom is taken straight to a nearby place of its kind in the reversed copy, so routes on which a group turns far, and most on which layers slide, aren't tried.", "Relaxed with its symmetry held, the reference has space group P-1, and came out 663 meV per atom above the crystal.", "With its own axes and origin, it has a = 5.3 Å, b = 5.703 Å, c = 7.013 Å, alpha = 109.4°, beta = 110.08° and gamma = 95.18°, with Ag at 2i (0.1682, 0.5182, 0.2211), Al at 2i (0.3471, 0.0746, 0.8414), Se at 1a (0, 0, 0), Se at 1f (0.5, 0, 0.5), S at 1b (0, 0, 0.5) and S at 1e (0.5, 0.5, 0).", "The reference lies so high that it says little of how firmly the crystal is polar, and no depth is given for the polar well.", "The search found only far references, which take a large shear, or a shift of over 1.2 Å for some atom or 0.56 Å as a root mean square. A real crystal may well not switch by so long a route."]}, "run_times": {"this_property": ["The learned potential PET-OMat, screening of polarisation-switching paths (8 atoms, 6 paths): 38 s on 4 vCPUs (AMD EPYC).", "r²SCAN relaxation, 3 runs (8 atoms): from 18 s (4×4×4 k-mesh, 17 steps) to 30 s (560 k-points, 6 steps) on 16 vCPUs (AMD EPYC), summing to 74 s.", "r²SCAN single point (8 atoms, 560 k-points): 24 s on 16 vCPUs (AMD EPYC).", "Together these used 29 vCPU-minutes."]}}